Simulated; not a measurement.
{"conductor": "CoSi2 (fluorite)", "boundary": "Σ29 (423)[11-2] symmetric tilt boundary", "disorientation_deg": 46.4, "series": ["The resistance of grain boundaries in CoSi2 (fluorite): symmetric tilt about [11-2]", "The resistance of the Σ29 (423)[11-2] symmetric tilt boundary in cubic conductors"], "method": "Landauer transmission at zero bias between two semi-infinite perfect crystals, from plane-wave PAW DFT in our DFT code, in r²SCAN, PBEsol and LAK (the meta-GGA of Lebeda, Aschebrock and Kümmel), all on one structure. The junction's potential comes from a slab of 293 atoms, with about 15 Å or more of each crystal, k-points that span 57 Å or more, Fermi–Dirac occupations at 300 K and no search for lower electronic states. Each crystal's potential comes from a bulk run of its own. The plane waves fade out smoothly around 510 eV in r²SCAN, 390 eV in PBEsol and 570 eV in LAK. The conductance per area, G, is averaged over the electrons' energies at 300 K, with the atoms at rest, and is summed over 269 inequivalent k-points in r²SCAN, which the program refined. With G₁ and G₂ the perfect crystals' ballistic conductances, the specific resistance is 1/G − (1/G₁ + 1/G₂)/2, a formula that takes the arriving electrons' directions to be randomised. 1 fΩ m² is 10⁻¹⁵ Ω m². In r²SCAN, PBEsol and LAK we left out the program's second self-consistent run, at 300 K and on refined k-points.", "structure_found_by": "The clean boundary is flat, ordered and at 0 K. 5,074 trials on interatomic potentials, ranked by the learned potential PET-MAD, proposed its forms, at the crystal's own composition. r²SCAN relaxed the best in a periodic bicrystal, whose boundaries are about 12 Å apart, and this is the lowest that ended soundly, or the simplest that ties with it. It was then set between two perfect crystals at r²SCAN's lattice, which were held at the offset of that bicrystal's grains, and r²SCAN relaxed the 18 Å between them again, in a slab with about 7 Å or more of each.", "tests": "On 15 ordered grain boundaries in 11 conductors, 25 Å of each crystal in the slab changed the resistance by at most 0.5%. Relaxing a region about 10 Å thicker around each of those boundaries changed its resistance by at most 2%. As a second code, SIESTA with TBtrans repeated 200 of our smaller ordered boundaries in PBEsol, on the same structures and by the same formula. Of those, 95 had a guest, and 183 were drawn at random. It gave no result on 2 more. Our DFT code's whole resistance differed from SIESTA's by a median 1.3%, and by at most 20%.", "lab_check": "We found no usable measurement of the resistance of a boundary or fault in such a compound. On elemental metals' clean boundaries this method missed its lab check, as in earlier studies, since real polycrystals resisted up to several times as much.", "results": {"r²SCAN": {"specific_resistance_fOhm_m2": 1.85, "conductance_per_fOhm_m2": 0.3254, "perfect_crystal's_ballistic_conductance_per_fOhm_m2": 0.816, "percent_of_channels_reflected": 60.1, "program's_estimate_of_the_k_sum's_error_in_the_conductance_percent": 0.7}, "PBEsol": {"specific_resistance_fOhm_m2": 1.74, "conductance_per_fOhm_m2": 0.3384, "perfect_crystal's_ballistic_conductance_per_fOhm_m2": 0.822, "percent_of_channels_reflected": 58.8, "program's_estimate_of_the_k_sum's_error_in_the_conductance_percent": 0.7}, "LAK": {"specific_resistance_fOhm_m2": 1.93, "conductance_per_fOhm_m2": 0.3156, "perfect_crystal's_ballistic_conductance_per_fOhm_m2": 0.81, "percent_of_channels_reflected": 61.0, "program's_estimate_of_the_k_sum's_error_in_the_conductance_percent": 0.7}}, "range_across_methods_as_percent_of_their_mean": 10.6, "resistivity_that_one_such_boundary_across_a_line_every_10_nm_would_add_uOhm_cm": {"r²SCAN": 18.5, "PBEsol": 17.4, "LAK": 19.3}, "copper_calculated_likewise": {"boundary": "Σ5 (210)[001] symmetric tilt boundary", "specific_resistance_fOhm_m2": {"r²SCAN": 0.142, "PBEsol": 0.14, "LAK": 0.146}, "this_boundary's_over_that": {"r²SCAN": 13, "PBEsol": 12, "LAK": 13}}, "the_boundary": {"about": "In r²SCAN, for the clean boundary in the periodic bicrystal. A bond joins unlike atoms within 2.88 Å. An atom is disturbed if its neighbours lie, as a root mean square, over a tenth of the shortest bond from their places in either grain.", "lattice_constants_A": [5.316, 5.316, 5.316], "energy_J_m2": 1.323, "excess_volume_A3_per_A2": 0.23, "repeat's_area_A2": 76.1, "the_boundary's_plane_is": "a mirror", "disturbed_atoms_per_nm2": 48.6, "net_bonds_missing_per_nm2": 5.3, "shortest_distances_A": {"bicrystal": {"Co–Co": 2.51, "Co–Si": 2.15, "Si–Si": 2.23}, "bulk": {"Co–Co": 3.76, "Co–Si": 2.3, "Si–Si": 2.66}}}, "its_electrons": {"method": "r²SCAN", "percent_reflected_at_0.15_eV_below_the_Fermi_level_at_it_and_0.15_eV_above": [58, 60, 61], "least_and_most_Bader_charge_e": {"between_the_crystals": {"Co": [-1.3, -0.49], "Si": [0.28, 0.73]}, "in_the_lower_crystal": {"Co": -1.16, "Si": 0.57}}}, "structure": {"repeat_in_the_plane_A": [[6.5102, 0.0, 0.0], [2.1701, 11.6861, 0.0]], "lower_crystal": {"fills_the_heights_below_A": 2.955, "vectors_A": [[6.5102, 0.0, 0.0], [2.1701, 11.6861, 0.0], [-3.2551, -1.8134, 0.4935]], "atoms_A": [["Co", 3.255, 0.0, 6.04], ["Si", 3.255, 0.604, 8.261], ["Si", 3.255, 1.813, 12.703]]}, "atoms_between_A": [["Co", 3.252, 10.879, 3.072], ["Si", 6.51, 1.206, 3.31], ["Si", 7.595, 7.043, 3.335], ["Co", 6.515, 9.058, 3.583], ["Si", 5.425, 11.075, 3.816], ["Si", 4.342, 5.238, 3.825], ["Co", 3.26, 7.253, 4.057], ["Si", 2.175, 9.267, 4.316], ["Si", 1.091, 3.436, 4.305], ["Co", 6.502, 5.439, 4.578], ["Si", 5.42, 7.461, 4.837], ["Si", 4.337, 1.594, 4.81], ["Co", 3.259, 3.615, 5.045], ["Si", 2.172, 5.638, 5.278], ["Si", 3.255, 11.483, 5.284], ["Co", 6.52, 1.825, 5.521], ["Si", 5.418, 3.836, 5.818], ["Si", 6.515, 9.649, 5.808], ["Co", 3.238, -0.032, 6.051], ["Si", 3.261, 7.855, 6.272], ["Si", 2.176, 2.009, 6.284], ["Co", 2.198, 9.875, 6.548], ["Si", 5.43, 0.194, 6.718], ["Si", 6.487, 6.043, 6.801], ["Co", 5.398, 8.068, 7.092], ["Si", 3.249, 4.229, 7.244], ["Si", 4.344, 10.089, 7.353], ["Co", 2.182, 6.245, 7.486], ["Si", 6.549, 2.447, 7.719], ["Si", 7.601, 8.256, 7.758], ["Co", 5.389, 4.426, 8.084], ["Si", 3.243, 0.581, 8.242], ["Si", 4.315, 6.449, 8.336], ["Co", 2.202, 2.605, 8.531], ["Si", 1.092, 4.627, 8.695], ["Si", 2.234, 10.484, 8.747], ["Co", 5.466, 0.825, 8.886], ["Si", 4.326, 2.808, 9.236], ["Si", 5.351, 8.646, 9.302], ["Si", 2.168, 6.839, 9.687], ["Co", 4.357, 10.72, 9.747], ["Si", 1.088, 1.04, 9.782], ["Co", 7.599, 8.887, 9.974], ["Si", 6.57, 10.872, 10.03], ["Si", 5.337, 4.969, 10.297], ["Co", 4.246, 6.972, 10.661], ["Si", 2.2, 3.172, 10.737], ["Si", 3.205, 9.031, 10.797], ["Co", 1.087, 5.215, 10.829], ["Si", 6.496, 7.177, 10.93], ["Si", 5.388, 1.369, 10.965], ["Si", 3.895, 11.11, 12.08], ["Si", 3.155, 5.371, 12.08], ["Si", 7.341, 9.568, 12.08], ["Si", 6.539, 3.663, 12.08], ["Co", 4.249, 3.204, 12.08], ["Co", 0.967, 1.605, 12.08], ["Co", 6.091, 11.585, 12.08], ["Si", 5.388, 1.369, 13.195], ["Si", 6.496, 7.177, 13.23], ["Co", 1.087, 5.215, 13.331], ["Si", 3.205, 9.031, 13.363], ["Si", 2.2, 3.172, 13.423], ["Co", 4.246, 6.972, 13.499], ["Si", 5.337, 4.969, 13.863], ["Si", 6.57, 10.872, 14.129], ["Co", 7.599, 8.887, 14.186], ["Si", 1.088, 1.04, 14.378], ["Co", 4.357, 10.72, 14.413], ["Si", 2.168, 6.839, 14.473], ["Si", 5.351, 8.646, 14.858], ["Si", 4.326, 2.808, 14.924], ["Co", 5.466, 0.825, 15.274], ["Si", 2.234, 10.484, 15.413], ["Si", 1.092, 4.627, 15.465], ["Co", 2.202, 2.605, 15.629], ["Si", 4.315, 6.449, 15.824], ["Si", 3.243, 0.581, 15.918], ["Co", 5.389, 4.426, 16.076], ["Si", 7.601, 8.256, 16.402], ["Si", 6.549, 2.447, 16.441], ["Co", 2.182, 6.245, 16.673], ["Si", 4.344, 10.089, 16.807], ["Si", 3.249, 4.229, 16.916], ["Co", 5.398, 8.068, 17.068], ["Si", 6.487, 6.043, 17.359], ["Si", 5.43, 0.194, 17.442], ["Co", 2.198, 9.875, 17.612], ["Si", 2.176, 2.009, 17.876], ["Si", 3.261, 7.855, 17.888], ["Co", 3.238, -0.032, 18.109], ["Si", 6.515, 9.649, 18.352], ["Si", 5.418, 3.836, 18.342], ["Co", 6.52, 1.825, 18.639], ["Si", 3.255, 11.483, 18.876], ["Si", 2.172, 5.638, 18.882], ["Co", 3.259, 3.615, 19.115], ["Si", 4.337, 1.594, 19.35], ["Si", 5.42, 7.461, 19.322], ["Co", 6.502, 5.439, 19.582], ["Si", 1.091, 3.436, 19.855], ["Si", 2.175, 9.267, 19.844], ["Co", 3.26, 7.253, 20.102], ["Si", 4.342, 5.238, 20.335], ["Si", 5.425, 11.075, 20.344], ["Co", 6.515, 9.058, 20.577], ["Si", 7.595, 7.043, 20.825], ["Si", 6.51, 1.206, 20.85], ["Co", 3.252, 10.879, 21.088]], "upper_crystal": {"fills_the_heights_above_A": 21.204, "vectors_A": [[-6.5102, 0.0, 0.0], [-2.1701, -11.6861, 0.0], [3.2551, 1.8134, 0.4935]], "atoms_A": [["Co", 3.255, 0.0, 18.12], ["Si", 3.255, -0.604, 20.341], ["Si", 3.255, -1.813, 24.783]]}}, "run_times": ["r²SCAN relaxation between two leads, in our DFT code (193 atoms): 393 s on 32 vCPUs (Intel Xeon).", "r²SCAN transmission in our DFT code (293 atoms): 197 s on one H100.", "PBEsol transmission in our DFT code (293 atoms): 149 s on one H100.", "LAK transmission in our DFT code (293 atoms): 238 s on one H100."]}